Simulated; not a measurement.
{"formula": "Ni2MnPtO8", "space_group": "P2/m", "property": "Bader charges", "method": {"name": "r²SCAN+U (U = 2.4 eV on Ni and 1.7 eV on Mn), with Bader's analysis of the density", "program": "our DFT code", "known_error": "In our tests on over 100 crystals, our DFT code's and VASP's mean charges of an element differed by 0.01 e in the median, and by about 0.3 e at most, in perchlorates, where our DFT code's match a calculation with all the electrons."}, "notes": ["Sites are numbered by element in the order of the structure's list, and are given only where an element's atoms differ by 0.05 e or more.", "A Bader charge is not an oxidation state: in a salt it's usually smaller, and in an alloy it also counts how the atoms share the space.", "Our own script averages the atoms' charges, and gives any maximum of the density on a bond between two like atoms of a non-metal or metalloid to those atoms.", "Electrons between the atoms, as in an electride, count as an atom's unless the density has a maximum there.", "The values leave out spin–orbit coupling.", "The remaining notes are on the crystal's structure and ground state.", "The magnetic orders were compared without spin–orbit coupling, which is strong on Pt, and can change which is lowest.", "r²SCAN+U can choose the wrong magnetic order, or give one to a crystal that really has none."], "caution": "The crystal's structure or ground state is in some doubt; see the notes after the results.", "structure": {"cell": {"a": 4.325, "b": 5.929, "c": 4.492, "beta": 90.73}, "sites": [["Ni", "2i", 0, 0.2457, 0], ["Mn", "1g", 0.5, 0, 0.5], ["Pt", "1h", 0.5, 0.5, 0.5], ["O", "2m", 0.2259, 0, 0.1678], ["O", "2n", 0.2233, 0.5, 0.1613], ["O", "4o", 0.2734, 0.2417, 0.665]], "relaxed_in": "r²SCAN+U (U = 2.4 eV on Ni and 1.7 eV on Mn)", "starting_structure": "a calculated one from the Alexandria database"}, "values": {"mean_charges_e": {"Ni": 1.54, "Mn": 2.03, "Pt": 1.92, "O": -0.88}, "charges_of_unlike_sites_e": {"O1": -0.9, "O2": -0.85, "O3": -0.88}, "mean_basin_volumes_Å3": {"Ni": 7.3, "Mn": 6.7, "Pt": 11.4, "O": 10.3}}, "ground_state": {"method": "r²SCAN+U", "program": "our DFT code", "energy_above_hull_meV_per_atom": 123, "magnetic_order": "ferrimagnetic"}, "notes_on_the_results": {"notes": ["The remaining notes are on the crystal's structure and ground state.", "The crystal comes out as a metal with its U, which suits insulators: a U favours moments, and an order of charges or orbitals that would open a gap can be missed."]}, "run_times": {"this_property": ["Our DFT code, r²SCAN+U single point with Bader charges (12 atoms, 768 k-points, spin-polarised): 74 s on 16 vCPUs (AMD EPYC)."]}}